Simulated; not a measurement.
{"formula": "AgCoF5", "space_group": "C2/m", "property": "altermagnetism and spin splitting", "method": {"name": "r²SCAN+U (U = 2.3 eV on Co)", "program": "dft", "known_error": "Its classing of a given order agreed with a second analysis for all 137 antiferromagnets in our tests, so it is as sure as the calculated order and structure."}, "notes": ["In the calculated order, spins are opposed in all of the Ag–Co pairs at 3.64 Å and in all of the Ag–Ag pairs at 3.86 Å. The real crystal's pattern can be another.", "The remaining notes are on the crystal's structure and ground state.", "r²SCAN+U can choose the wrong magnetic order, or give one to a crystal that really has none."], "caution": "The crystal's structure or ground state is in some doubt; see the notes after the results.", "structure": {"cell": {"a": 7.273, "b": 7.869, "c": 3.855, "beta": 116.03}, "sites": [["Ag", "2a", 0, 0, 0], ["Co", "2b", 0, 0.5, 0], ["F", "2d", 0, 0.5, 0.5], ["F", "4g", 0, 0.2658, 0], ["F", "4i", 0.2029, 0, 0.75]], "relaxed_in": "r²SCAN+U (U = 2.3 eV on Co)", "starting_structure": "a calculated one from the Alexandria database"}, "values": {"is_altermagnet": false, "largest_spin_moment_within_a_sphere_μB": 3.05}, "ground_state": {"method": "r²SCAN+U", "program": "dft", "energy_above_hull_meV_per_atom": 8, "magnetic_order": "antiferromagnetic"}, "notes_on_the_results": {"notes": ["It isn't an altermagnet, since a translation takes one spin's atoms to the other's, which makes the two spins' bands the same at every k-point. None of the orders that were searched is one.", "The remaining notes are on the crystal's structure and ground state.", "The crystal's relaxation began in space group Immm with 7 atoms in the primitive cell, and didn't keep that symmetry.", "The crystal has moments on Ag, which has no U, and in our tests on such compounds the gap in r²SCAN+U was typically a third of HSE06's."]}}